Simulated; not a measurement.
{"formula": "ZrGeO4", "space_group": "I4_1/a", "property": "point defect", "of": {"defect": "interstitial H"}, "method": {"name": "HSE06 supercell at one k-point, with the atoms held where r²SCAN left them after a search in PBEsol, and corrected for its size", "program": "VASP 6.6.1, with our DFT code for the band gap and the permittivities, and pydefect 0.10.1 for the correction", "known_error": "Hydrogen's levels were 0.09 eV from measured ones on average in eight semiconductors, though in wide gaps it came out deep where a shallow state is also seen."}, "notes": ["Charges from +1 to −1 were calculated, in a supercell of 96 atoms whose images lie 9.7 Å apart. There, at one mean-value k-point, away from Γ, VASP relaxed ten defect structures with PBEsol, and then, with r²SCAN, the best at each charge that the defect held. A relaxation stops, often at its first step in the second functional, once it is predicted to gain under 4 meV more in the first or 8 meV in the second, and that gain is counted. One that runs out of steps may have up to 50 meV left. The size correction (after Kumagai and Oba) uses a static permittivity of 14.5 to 18.4 by axis.", "Only its likeliest places were calculated, so a lower one may have been missed. Only the nearest neighbours are listed, so longer bonds may be left out.", "The remaining notes are on the crystal's structure and ground state.", "The gap in r²SCAN is typically 20 to 30% too narrow, by our tests."], "caution": "Some of these results are doubtful; see the notes after them.", "structure": {"origin_choice": 2, "cell": {"a": 4.872, "c": 10.595}, "sites": [["Zr", "4a", 0, 0.25, 0.125], ["Ge", "4b", 0, 0.25, 0.625], ["O", "16f", 0.172, 0.0166, 0.2935]], "relaxed_in": "r²SCAN", "starting_structure": "a measured one from the Crystallography Open Database"}, "values": {"host_band_gap_eV": 5.78, "stable_charges": [1, -1], "transition_levels": [{"charges": "+1/-1", "above_valence_band_eV": 4.46, "below_conduction_band_eV": 1.32}]}, "ground_state": {"method": "r²SCAN", "program": "our DFT code", "energy_above_hull_meV_per_atom": 0, "magnetic_order": "none"}, "notes_on_the_results": {"notes": ["VASP then ran HSE06 on four of the defect's structures and on the perfect cell, with the atoms held. Those are the states that were stable in r²SCAN or might become so, and the hybrid hasn't tested any other charge. The valence-band top is the perfect cell's highest level, moved by r²SCAN's step from its k-point to the true top, and the gap of 5.8 eV is HSE06's by our DFT code.", "As the Fermi level rises through the gap, the defect's charge goes from +1 to −1. (+1/−1) lies 4.46 eV above the valence-band top and 1.32 eV below the conduction-band bottom. It takes more than one electron at once (negative U), and there the charge 0 lies 0.78 eV higher.", "Counting from the valence-band top, the study from r²SCAN's energies, in the same gap, has (+1/−1) at 4.38 eV.", "At a charge of +1, it has 1 O at 1.00 Å. At a charge of −1, it has 1 Ge at 1.49 Å.", "HSE06 often makes so wide a gap too narrow, by a few tenths of an eV or, in the widest, by over 2 eV, so levels may lie further from one edge or both than is given, and one just inside the true gap may be missed."]}, "run_times": {"this_property": ["Our DFT code, r²SCAN single point (12 atoms, 75 k-points): 4 s on 4 vCPUs (Intel Xeon).", "Our DFT code, HSE06 single point with band energies (12 atoms, 4×4×4 k-mesh, bands at 4 k-points): 38 s on 16 vCPUs (AMD EPYC).", "Our DFT code, r²SCAN single point with band energies (12 atoms, 147 k-points, bands at 4 k-points): 8 s on 4 vCPUs (AMD EPYC).", "Our DFT code, r²SCAN DFPT Γ-point phonons, permittivity and Born charges with their ground state (12 atoms, 75 k-points, further k-points of its own for the field's response): 14 s on 16 vCPUs (AMD EPYC).", "pydefect, finite-size charge corrections, 18 runs: 2 to 4 s each on 4 vCPUs (AMD EPYC), summing to 48 s.", "Its runs, timed or not, include those on the perfect crystal, and the semilocal search for the defect's structures."]}}